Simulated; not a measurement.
{"formula": "Sr6P3O2", "space_group": "I4/mmm", "property": "plasma frequency and Fermi velocity", "method": {"name": "r²SCAN+rVV10", "program": "The DFT code and BoltzTraP2 26.3.1", "known_error": "In our tests on 28 metals, its plasma frequencies missed the measured ones by 13% in the median and were mostly too high, most of all in the magnets Fe and FeSn, at 1.7 and 2.6 times the measured."}, "notes": ["BoltzTraP2 interpolated the bands from 198 irreducible k-points. The sums over the Fermi surface are at 300 K, without spin–orbit coupling. The plasma frequency is Drude's, unscreened. All electrons are taken to have one mean free path λ, which isn't calculated. Correlations that make electrons heavier are left out."], "structure": {"cell": {"a": 4.835, "c": 24.2}, "sites": [["Sr", "4e", 0, 0, 0.3006], ["Sr", "8g", 0, 0.5, 0.0826], ["P", "2a", 0, 0, 0], ["P", "4e", 0, 0, 0.1728], ["O", "4e", 0, 0, 0.3988]], "relaxed_in": "r²SCAN+rVV10", "starting_structure": "a calculated one from the Alexandria database"}, "values": {"plasma_frequency_eV": 1.42, "rms_fermi_velocity_1e5_m_per_s": 1.99, "resistivity_times_mean_free_path_1e-16_ohm_m2": 51.1, "lowest_plasma_frequency_eV": 0.53, "highest_plasma_frequency_eV": 1.7, "resistivity_times_mean_free_path_along_best_axis_1e-16_ohm_m2": 36.0, "resistivity_times_mean_free_path_along_worst_axis_1e-16_ohm_m2": 316}, "ground_state": {"method": "r²SCAN+rVV10", "program": "dft", "energy_above_hull_meV_per_atom": 92, "magnetic_order": "none"}, "notes_on_the_results": {"notes": ["The plasma frequency is 1.70 eV in the ab plane and 0.53 along c, with a root mean square of 1.42. On their own k-mesh, these sums have 0.50 states per eV and atom at the Fermi level.", "The resistivity times λ is 36.0 × 10⁻¹⁶ Ω m² in the ab plane and 316 along c, with a harmonic mean of 51.1."]}, "run_times": {"this_property": ["r²SCAN+rVV10 single point with band energies, 5 runs (11 atoms, 243 k-points): from 5 s (bands at 35 k-points) to 17 s (bands at 87 k-points) on 16 vCPUs, summing to 63 s.", "BoltzTraP2, band interpolation and Boltzmann transport, 3 runs (11 atoms): from 2 s (5 bands, 35 irreducible k-points) to 3 s (5 bands, 198 irreducible k-points) on 4 vCPUs (AMD EPYC), summing to 7 s.", "Together these used 17 vCPU-minutes."]}}